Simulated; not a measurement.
{"formula": "NiPd3Au4", "space_group": "I4/mmm", "property": "Mössbauer parameters", "of": {"nucleus": "197Au"}, "method": {"name": "r²SCAN", "program": "dft", "known_error": "Those of linear gold(I) were 11 to 38% too small, and those of square-planar gold(III) up to 1.9 mm/s off, most of all where the measured one is near zero. These runs use the DFT code's usual PAW data, as the ground state did."}, "notes": ["The hyperfine field rests on the calculated magnetic order, leaves out its orbital and dipolar parts, which can be as large, and isn't given as a value. It has hardly been tested at this nucleus, and may be several times off.", "Spin–orbit coupling is left out, which can move the gradients at and beside Au. In our tests it moved some heavy elements' by next to nothing, and Bi's in Bi₂Se₃ by over half.", "The gradients are those of the magnetic state, whose order, uneven filling of the orbitals or slight distortion can give a site a gradient or an asymmetry that the structure's symmetry forbids.", "Where the asymmetry is near 1, the signs and Vzz's axis say little.", "A range runs over a site's atoms, which the magnetic state makes differ.", "The remaining notes are on the crystal's structure and ground state.", "r²SCAN can give a metal moments that are too large, or that the real one lacks, and can choose the wrong order."], "caution": "The crystal's structure or ground state is in some doubt; see the notes after the results.", "values": {"sites": {"Au": {"isomer_shift_mm_per_s": null, "quadrupole_splitting_mm_per_s": {"from": 0.4, "to": 0.49}, "Vzz_1e21_V_per_m2": {"from": 3.26, "to": 4.34}, "asymmetry": {"from": 0.66, "to": 1.0}, "contact_hyperfine_field_T": null}}}, "structure": {"cell": {"a": 4.013, "c": 15.659}, "sites": [["Ni", "2a", 0, 0, 0], ["Pd", "2b", 0, 0, 0.5], ["Pd", "4e", 0, 0, 0.2505], ["Au", "8g", 0, 0.5, 0.122]], "relaxed_in": "r²SCAN", "starting_structure": "a calculated one from the Alexandria database"}, "ground_state": {"method": "r²SCAN", "program": "dft", "energy_above_hull_meV_per_atom": 56, "magnetic_order": "antiferromagnetic", "kind_of_order_is_decided_in_this_method": false}, "notes_on_the_results": {"notes": ["The parameters are for atoms at rest. Velocities are for the γ ray of 77.3 keV. The splitting has the sign of eQVzz, for the ground level's tabulated quadrupole moment Q of +547 mb (Stone, IAEA, INDC(NDS)-0833, 2021).", "At Au the isomer shift comes out as +0.65 to +0.73 mm/s.", "At Au the asymmetry is so near 1 that the quadrupole splitting and Vzz have no sign.", "At Au the calculation gives a contact hyperfine field of size 6.4 to 14.2 T.", "The isomer shift is against a source in Pt, from the density at the nucleus by a straight line that is fitted to the measured shifts of 12 sites. It misses those by nearly a fifth of their range, so the shift isn't given as a value.", "The remaining notes are on the crystal's structure and ground state.", "The magnetic order is undecided, since the lowest states are too close to rank with confidence."]}, "run_times": {"this_property": ["r²SCAN single point with electric field gradients (16 atoms, 768 k-points, spin-polarised): 9.2 min on 16 vCPUs (Intel Xeon).", "r²SCAN single point with electric field gradients on a coarser k-mesh as a check (16 atoms, 405 k-points, spin-polarised): 3.9 min on 16 vCPUs (Intel Xeon).", "Together these used 3.5 vCPU-hours."]}}